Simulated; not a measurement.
{"formula": "ZrRu3Ga2", "space_group": "P4/mmm", "property": "plasma frequency and Fermi velocity", "method": {"name": "r²SCAN", "program": "The DFT code and BoltzTraP2 26.3.1", "known_error": "In our tests on 28 metals, its plasma frequencies missed the measured ones by 13% in the median and were mostly too high, most of all in the magnets Fe and FeSn, at 1.7 and 2.6 times the measured."}, "notes": ["BoltzTraP2 interpolated the bands from 528 irreducible k-points. The sums over the Fermi surface are at 300 K, without spin–orbit coupling. The plasma frequency is Drude's, unscreened. All electrons are taken to have one mean free path λ, which isn't calculated. Correlations that make electrons heavier are left out."], "values": {"plasma_frequency_eV": 5.46, "rms_fermi_velocity_1e5_m_per_s": 5.52, "resistivity_times_mean_free_path_1e-16_ohm_m2": 10.2, "lowest_plasma_frequency_eV": 5.1, "highest_plasma_frequency_eV": 5.63, "resistivity_times_mean_free_path_along_best_axis_1e-16_ohm_m2": 10.2, "resistivity_times_mean_free_path_along_worst_axis_1e-16_ohm_m2": 10.2}, "structure": {"cell": {"a": 3.135, "c": 9.025}, "sites": [["Zr", "1a", 0, 0, 0], ["Ru", "1d", 0.5, 0.5, 0.5], ["Ru", "2h", 0.5, 0.5, 0.1811], ["Ga", "2g", 0, 0, 0.341]], "relaxed_in": "r²SCAN", "starting_structure": "a calculated one from the Alexandria database"}, "ground_state": {"method": "r²SCAN", "program": "dft", "energy_above_hull_meV_per_atom": 78, "magnetic_order": "none"}, "notes_on_the_results": {"notes": ["The plasma frequency is 5.63 eV in the ab plane and 5.10 along c, with a root mean square of 5.46. On their own k-mesh, these sums have 0.55 states per eV and atom at the Fermi level.", "The remaining notes are on the crystal's structure and ground state.", "The crystal lies 78 meV per atom above another structure of this formula, one built by analogy with a form of HfRu₃Ga₂, in space group P-3m1."]}, "run_times": {"this_property": ["r²SCAN single point with band energies, 4 runs (6 atoms, 486 k-points): from 14 s (bands at 216 k-points) to 31 s (bands at 320 k-points) on 4 vCPUs (Intel Xeon), summing to 92 s.", "r²SCAN single point with band energies (6 atoms, 486 k-points, bands at 528 k-points): 8 s on 16 vCPUs (Intel Xeon).", "BoltzTraP2, band interpolation and Boltzmann transport, 3 runs (6 atoms, 7 bands): from 6 s (98 irreducible k-points) to 9 s (528 irreducible k-points) on 4 vCPUs (AMD EPYC), summing to 21 s.", "Together these used 9.7 vCPU-minutes."]}}